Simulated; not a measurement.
{"series": "A molecule breaks one of a surface atom's bonds (the etchant: H₂O; the surface: Si(111), with one Br on each top Si atom; the site: 1; the bond: to Br; the atom's end groups: Br; the atom's bonds to the solid: 3)", "what_changes": "the proton's relay", "about": "These values are gathered from the members' own records, and the series may have further members that aren't given here. A pair of members is compared in the methods that have both. The methods disagree on it if two put it in opposite orders, each by more than any stated margin, and it's otherwise too close to tell if one is within that margin. Signs are counted likewise. A percentage is null where the mean size is within the margin. Agreement between methods doesn't show that they're right.", "quantities": [{"quantity": "the barrier from the lowest earlier minimum on the surface to the saddle, in eV", "methods_and_checks": ["Plane-wave PAW DFT on slabs in VASP 6.6.1, with no zero-point terms. A learned potential proposed the structures, r²SCAN+rVV10 converged them, and any other method is a single point on those. Where 17 saddles from the same search were set against experiments, mostly for small molecules on silicon and metals, r²SCAN+rVV10's energy from the gas was off by 0.38 eV on average (70% of their mean size), and too low in 16. Against seven measured activation energies of eliminations from silanes, halodisilanes and germanes in the gas, r²SCAN+rVV10 with zero-point terms was off by 0.18 eV on average (8%), and missed our mark on the changes between like reactions (0.28 eV off, or about 100% of their mean size). On those molecules ωB97M-V (7%) and CCSD(T) (5%) met our marks. The highest step of one atom's removal didn't predict the measured activation energies of eight whole etches of Si and SiO₂, and missed our mark. Three of those, all by halogens or their atoms, had a stage for which no path to a stable product was found, and the other five were off by 0.8 eV on average (about 80%). These checks, and any counts of repeated searches, are from calculations in our DFT code, another code. The quickest 26 of 28 steps that were searched afresh in both codes had the same sort of outcome, though in one a search found only a part of the path. Their r²SCAN+rVV10 barriers and other energies differed by a mean 0.018 eV (under 2%), and by at most 0.05 eV but for two reaction energies (0.13 and 0.28 eV), whose searches probably found different products. The other 2 weren't compared. RPBE has no dispersion term, so can put a state that dispersion binds, as it does a large adsorbed molecule, far too high. The methods' agreement is therefore also counted without it. A value “on a cluster” is a hybrid's on the slab, corrected to the named method on a cluster that is cut from it, and so isn't independent of that hybrid's."], "members": [{"member": "H₂O", "r²SCAN+rVV10": 1.5, "CCSD(T) on a cluster": 1.81, "HSE06-D3(BJ)": 1.61, "rev-vdW-DF2": 1.44, "RPBE": 2.33, "ωB97M-V on a cluster": 1.67}, {"member": "none", "note": "Its own record lists a doubt.", "r²SCAN+rVV10": 1.6, "CCSD(T) on a cluster": 1.81, "HSE06-D3(BJ)": 1.68, "rev-vdW-DF2": 1.5, "RPBE": 2.07, "ωB97M-V on a cluster": 1.7}], "agreement": {"margin": 0.03, "all methods but CCSD(T) on a cluster and RPBE and ωB97M-V on a cluster": {"on_each_member's_sign": {"agree": 2, "disagree": 0}, "on_each_pair's_order": {"agree": 1, "disagree": 0}}, "all methods": {"on_each_member's_sign": {"agree": 2, "disagree": 0}, "on_each_pair's_order": {"agree": 0, "disagree": 1}}, "HSE06-D3(BJ) against r²SCAN+rVV10": {"on_each_member's_sign": {"agree": 2, "disagree": 0}, "on_each_pair's_order": {"agree": 1, "disagree": 0}, "mean_difference": 0.095, "mean_absolute_difference_as_percent_of_the_mean_size": 6.1, "mean_absolute_difference_in_changes_between_members_as_percent_of_their_mean_size": 30.0}, "rev-vdW-DF2 against r²SCAN+rVV10": {"on_each_member's_sign": {"agree": 2, "disagree": 0}, "on_each_pair's_order": {"agree": 1, "disagree": 0}, "mean_difference": -0.08, "mean_absolute_difference_as_percent_of_the_mean_size": 5.2, "mean_absolute_difference_in_changes_between_members_as_percent_of_their_mean_size": 40.0}, "CCSD(T) on a cluster against r²SCAN+rVV10": {"on_each_member's_sign": {"agree": 2, "disagree": 0}, "on_each_pair's_order": {"agree": 0, "disagree": 0, "too_close_to_tell": 1}, "mean_difference": 0.26, "mean_absolute_difference_as_percent_of_the_mean_size": 16.8, "mean_absolute_difference_in_changes_between_members_as_percent_of_their_mean_size": 100.0}, "RPBE against r²SCAN+rVV10": {"on_each_member's_sign": {"agree": 2, "disagree": 0}, "on_each_pair's_order": {"agree": 0, "disagree": 1}, "mean_difference": 0.65, "mean_absolute_difference_as_percent_of_the_mean_size": 41.9, "mean_absolute_difference_in_changes_between_members_as_percent_of_their_mean_size": 360.0}, "ωB97M-V on a cluster against r²SCAN+rVV10": {"on_each_member's_sign": {"agree": 2, "disagree": 0}, "on_each_pair's_order": {"agree": 0, "disagree": 0, "too_close_to_tell": 1}, "mean_difference": 0.135, "mean_absolute_difference_as_percent_of_the_mean_size": 8.7, "mean_absolute_difference_in_changes_between_members_as_percent_of_their_mean_size": 70.0}}}, {"quantity": "the largest rise on the whole way from the reactants to the products, any desorption included, in eV", "methods_and_checks": ["Plane-wave PAW DFT on slabs in VASP 6.6.1, with no zero-point terms. A learned potential proposed the structures, r²SCAN+rVV10 converged them, and any other method is a single point on those. Where 17 saddles from the same search were set against experiments, mostly for small molecules on silicon and metals, r²SCAN+rVV10's energy from the gas was off by 0.38 eV on average (70% of their mean size), and too low in 16. Against seven measured activation energies of eliminations from silanes, halodisilanes and germanes in the gas, r²SCAN+rVV10 with zero-point terms was off by 0.18 eV on average (8%), and missed our mark on the changes between like reactions (0.28 eV off, or about 100% of their mean size). On those molecules ωB97M-V (7%) and CCSD(T) (5%) met our marks. The highest step of one atom's removal didn't predict the measured activation energies of eight whole etches of Si and SiO₂, and missed our mark. Three of those, all by halogens or their atoms, had a stage for which no path to a stable product was found, and the other five were off by 0.8 eV on average (about 80%). These checks, and any counts of repeated searches, are from calculations in our DFT code, another code. The quickest 26 of 28 steps that were searched afresh in both codes had the same sort of outcome, though in one a search found only a part of the path. Their r²SCAN+rVV10 barriers and other energies differed by a mean 0.018 eV (under 2%), and by at most 0.05 eV but for two reaction energies (0.13 and 0.28 eV), whose searches probably found different products. The other 2 weren't compared. RPBE has no dispersion term, so can put a state that dispersion binds, as it does a large adsorbed molecule, far too high. The methods' agreement is therefore also counted without it. A value “on a cluster” is a hybrid's on the slab, corrected to the named method on a cluster that is cut from it, and so isn't independent of that hybrid's."], "members": [{"member": "H₂O", "r²SCAN+rVV10": 1.5, "CCSD(T) on a cluster": 1.81, "HSE06-D3(BJ)": 1.61, "rev-vdW-DF2": 1.44, "RPBE": 2.33, "ωB97M-V on a cluster": 1.67}, {"member": "none", "note": "Its own record lists a doubt.", "r²SCAN+rVV10": 1.6, "CCSD(T) on a cluster": 1.81, "HSE06-D3(BJ)": 1.68, "rev-vdW-DF2": 1.5, "RPBE": 2.07, "ωB97M-V on a cluster": 1.7}], "agreement": {"margin": 0.03, "all methods but CCSD(T) on a cluster and RPBE and ωB97M-V on a cluster": {"on_each_member's_sign": {"agree": 2, "disagree": 0}, "on_each_pair's_order": {"agree": 1, "disagree": 0}}, "all methods": {"on_each_member's_sign": {"agree": 2, "disagree": 0}, "on_each_pair's_order": {"agree": 0, "disagree": 1}}, "HSE06-D3(BJ) against r²SCAN+rVV10": {"on_each_member's_sign": {"agree": 2, "disagree": 0}, "on_each_pair's_order": {"agree": 1, "disagree": 0}, "mean_difference": 0.095, "mean_absolute_difference_as_percent_of_the_mean_size": 6.1, "mean_absolute_difference_in_changes_between_members_as_percent_of_their_mean_size": 30.0}, "rev-vdW-DF2 against r²SCAN+rVV10": {"on_each_member's_sign": {"agree": 2, "disagree": 0}, "on_each_pair's_order": {"agree": 1, "disagree": 0}, "mean_difference": -0.08, "mean_absolute_difference_as_percent_of_the_mean_size": 5.2, "mean_absolute_difference_in_changes_between_members_as_percent_of_their_mean_size": 40.0}, "CCSD(T) on a cluster against r²SCAN+rVV10": {"on_each_member's_sign": {"agree": 2, "disagree": 0}, "on_each_pair's_order": {"agree": 0, "disagree": 0, "too_close_to_tell": 1}, "mean_difference": 0.26, "mean_absolute_difference_as_percent_of_the_mean_size": 16.8, "mean_absolute_difference_in_changes_between_members_as_percent_of_their_mean_size": 100.0}, "RPBE against r²SCAN+rVV10": {"on_each_member's_sign": {"agree": 2, "disagree": 0}, "on_each_pair's_order": {"agree": 0, "disagree": 1}, "mean_difference": 0.65, "mean_absolute_difference_as_percent_of_the_mean_size": 41.9, "mean_absolute_difference_in_changes_between_members_as_percent_of_their_mean_size": 360.0}, "ωB97M-V on a cluster against r²SCAN+rVV10": {"on_each_member's_sign": {"agree": 2, "disagree": 0}, "on_each_pair's_order": {"agree": 0, "disagree": 0, "too_close_to_tell": 1}, "mean_difference": 0.135, "mean_absolute_difference_as_percent_of_the_mean_size": 8.7, "mean_absolute_difference_in_changes_between_members_as_percent_of_their_mean_size": 70.0}}}, {"quantity": "the saddle's energy from the gas, in eV", "methods_and_checks": ["Plane-wave PAW DFT on slabs in VASP 6.6.1, with no zero-point terms. A learned potential proposed the structures, r²SCAN+rVV10 converged them, and any other method is a single point on those. Where 17 saddles from the same search were set against experiments, mostly for small molecules on silicon and metals, r²SCAN+rVV10's energy from the gas was off by 0.38 eV on average (70% of their mean size), and too low in 16. Against seven measured activation energies of eliminations from silanes, halodisilanes and germanes in the gas, r²SCAN+rVV10 with zero-point terms was off by 0.18 eV on average (8%), and missed our mark on the changes between like reactions (0.28 eV off, or about 100% of their mean size). On those molecules ωB97M-V (7%) and CCSD(T) (5%) met our marks. The highest step of one atom's removal didn't predict the measured activation energies of eight whole etches of Si and SiO₂, and missed our mark. Three of those, all by halogens or their atoms, had a stage for which no path to a stable product was found, and the other five were off by 0.8 eV on average (about 80%). These checks, and any counts of repeated searches, are from calculations in our DFT code, another code. The quickest 26 of 28 steps that were searched afresh in both codes had the same sort of outcome, though in one a search found only a part of the path. Their r²SCAN+rVV10 barriers and other energies differed by a mean 0.018 eV (under 2%), and by at most 0.05 eV but for two reaction energies (0.13 and 0.28 eV), whose searches probably found different products. The other 2 weren't compared. RPBE has no dispersion term, so can put a state that dispersion binds, as it does a large adsorbed molecule, far too high. The methods' agreement is therefore also counted without it. A value “on a cluster” is a hybrid's on the slab, corrected to the named method on a cluster that is cut from it, and so isn't independent of that hybrid's."], "members": [{"member": "H₂O", "r²SCAN+rVV10": 0.96, "CCSD(T) on a cluster": 1.36, "HSE06-D3(BJ)": 1.13, "rev-vdW-DF2": 0.95, "RPBE": 2.24, "ωB97M-V on a cluster": 1.21}, {"member": "none", "note": "Its own record lists a doubt.", "r²SCAN+rVV10": 1.42, "CCSD(T) on a cluster": 1.67, "HSE06-D3(BJ)": 1.54, "rev-vdW-DF2": 1.35, "RPBE": 2.1, "ωB97M-V on a cluster": 1.56}], "agreement": {"margin": 0.03, "all methods but CCSD(T) on a cluster and RPBE and ωB97M-V on a cluster": {"on_each_member's_sign": {"agree": 2, "disagree": 0}, "on_each_pair's_order": {"agree": 1, "disagree": 0}}, "all methods": {"on_each_member's_sign": {"agree": 2, "disagree": 0}, "on_each_pair's_order": {"agree": 0, "disagree": 1}}, "HSE06-D3(BJ) against r²SCAN+rVV10": {"on_each_member's_sign": {"agree": 2, "disagree": 0}, "on_each_pair's_order": {"agree": 1, "disagree": 0}, "mean_difference": 0.145, "mean_absolute_difference_as_percent_of_the_mean_size": 12.2, "mean_absolute_difference_in_changes_between_members_as_percent_of_their_mean_size": 10.9}, "rev-vdW-DF2 against r²SCAN+rVV10": {"on_each_member's_sign": {"agree": 2, "disagree": 0}, "on_each_pair's_order": {"agree": 1, "disagree": 0}, "mean_difference": -0.04, "mean_absolute_difference_as_percent_of_the_mean_size": 3.4, "mean_absolute_difference_in_changes_between_members_as_percent_of_their_mean_size": 13.0}, "CCSD(T) on a cluster against r²SCAN+rVV10": {"on_each_member's_sign": {"agree": 2, "disagree": 0}, "on_each_pair's_order": {"agree": 1, "disagree": 0}, "mean_difference": 0.325, "mean_absolute_difference_as_percent_of_the_mean_size": 27.3, "mean_absolute_difference_in_changes_between_members_as_percent_of_their_mean_size": 32.6}, "RPBE against r²SCAN+rVV10": {"on_each_member's_sign": {"agree": 2, "disagree": 0}, "on_each_pair's_order": {"agree": 0, "disagree": 1}, "mean_difference": 0.98, "mean_absolute_difference_as_percent_of_the_mean_size": 82.4, "mean_absolute_difference_in_changes_between_members_as_percent_of_their_mean_size": 130.4}, "ωB97M-V on a cluster against r²SCAN+rVV10": {"on_each_member's_sign": {"agree": 2, "disagree": 0}, "on_each_pair's_order": {"agree": 1, "disagree": 0}, "mean_difference": 0.195, "mean_absolute_difference_as_percent_of_the_mean_size": 16.4, "mean_absolute_difference_in_changes_between_members_as_percent_of_their_mean_size": 23.9}}}, {"quantity": "the adsorption energy, in eV", "methods_and_checks": ["Plane-wave PAW DFT on slabs in VASP 6.6.1, with no zero-point terms. A learned potential proposed the structures, r²SCAN+rVV10 converged them, and any other method is a single point on those. Where 17 saddles from the same search were set against experiments, mostly for small molecules on silicon and metals, r²SCAN+rVV10's energy from the gas was off by 0.38 eV on average (70% of their mean size), and too low in 16. Against seven measured activation energies of eliminations from silanes, halodisilanes and germanes in the gas, r²SCAN+rVV10 with zero-point terms was off by 0.18 eV on average (8%), and missed our mark on the changes between like reactions (0.28 eV off, or about 100% of their mean size). On those molecules ωB97M-V (7%) and CCSD(T) (5%) met our marks. The highest step of one atom's removal didn't predict the measured activation energies of eight whole etches of Si and SiO₂, and missed our mark. Three of those, all by halogens or their atoms, had a stage for which no path to a stable product was found, and the other five were off by 0.8 eV on average (about 80%). These checks, and any counts of repeated searches, are from calculations in our DFT code, another code. The quickest 26 of 28 steps that were searched afresh in both codes had the same sort of outcome, though in one a search found only a part of the path. Their r²SCAN+rVV10 barriers and other energies differed by a mean 0.018 eV (under 2%), and by at most 0.05 eV but for two reaction energies (0.13 and 0.28 eV), whose searches probably found different products. The other 2 weren't compared. RPBE has no dispersion term, so can put a state that dispersion binds, as it does a large adsorbed molecule, far too high. The methods' agreement is therefore also counted without it. A value “on a cluster” is a hybrid's on the slab, corrected to the named method on a cluster that is cut from it, and so isn't independent of that hybrid's."], "members": [{"member": "H₂O", "r²SCAN+rVV10": -0.54, "CCSD(T) on a cluster": -0.44, "HSE06-D3(BJ)": -0.48, "rev-vdW-DF2": -0.49, "RPBE": -0.09, "ωB97M-V on a cluster": -0.46}, {"member": "none", "note": "Its own record lists a doubt.", "r²SCAN+rVV10": -0.17, "CCSD(T) on a cluster": -0.14, "HSE06-D3(BJ)": -0.15, "rev-vdW-DF2": -0.15, "RPBE": 0.03, "ωB97M-V on a cluster": -0.14}], "agreement": {"margin": 0.03, "all methods but CCSD(T) on a cluster and RPBE and ωB97M-V on a cluster": {"on_each_member's_sign": {"agree": 2, "disagree": 0}, "on_each_pair's_order": {"agree": 1, "disagree": 0}}, "all methods": {"on_each_member's_sign": {"agree": 1, "disagree": 0, "too_close_to_tell": 1}, "on_each_pair's_order": {"agree": 1, "disagree": 0}}, "HSE06-D3(BJ) against r²SCAN+rVV10": {"on_each_member's_sign": {"agree": 2, "disagree": 0}, "on_each_pair's_order": {"agree": 1, "disagree": 0}, "mean_difference": 0.04, "mean_absolute_difference_as_percent_of_the_mean_size": 11.3, "mean_absolute_difference_in_changes_between_members_as_percent_of_their_mean_size": 10.8}, "rev-vdW-DF2 against r²SCAN+rVV10": {"on_each_member's_sign": {"agree": 2, "disagree": 0}, "on_each_pair's_order": {"agree": 1, "disagree": 0}, "mean_difference": 0.035, "mean_absolute_difference_as_percent_of_the_mean_size": 9.9, "mean_absolute_difference_in_changes_between_members_as_percent_of_their_mean_size": 8.1}, "CCSD(T) on a cluster against r²SCAN+rVV10": {"on_each_member's_sign": {"agree": 2, "disagree": 0}, "on_each_pair's_order": {"agree": 1, "disagree": 0}, "mean_difference": 0.065, "mean_absolute_difference_as_percent_of_the_mean_size": 18.3, "mean_absolute_difference_in_changes_between_members_as_percent_of_their_mean_size": 18.9}, "RPBE against r²SCAN+rVV10": {"on_each_member's_sign": {"agree": 1, "disagree": 0, "too_close_to_tell": 1}, "on_each_pair's_order": {"agree": 1, "disagree": 0}, "mean_difference": 0.325, "mean_absolute_difference_as_percent_of_the_mean_size": 91.5, "mean_absolute_difference_in_changes_between_members_as_percent_of_their_mean_size": 67.6}, "ωB97M-V on a cluster against r²SCAN+rVV10": {"on_each_member's_sign": {"agree": 2, "disagree": 0}, "on_each_pair's_order": {"agree": 1, "disagree": 0}, "mean_difference": 0.055, "mean_absolute_difference_as_percent_of_the_mean_size": 15.5, "mean_absolute_difference_in_changes_between_members_as_percent_of_their_mean_size": 13.5}}}, {"quantity": "the reaction energy, in eV", "methods_and_checks": ["Plane-wave PAW DFT on slabs in VASP 6.6.1, with no zero-point terms. A learned potential proposed the structures, r²SCAN+rVV10 converged them, and any other method is a single point on those. Where 17 saddles from the same search were set against experiments, mostly for small molecules on silicon and metals, r²SCAN+rVV10's energy from the gas was off by 0.38 eV on average (70% of their mean size), and too low in 16. Against seven measured activation energies of eliminations from silanes, halodisilanes and germanes in the gas, r²SCAN+rVV10 with zero-point terms was off by 0.18 eV on average (8%), and missed our mark on the changes between like reactions (0.28 eV off, or about 100% of their mean size). On those molecules ωB97M-V (7%) and CCSD(T) (5%) met our marks. The highest step of one atom's removal didn't predict the measured activation energies of eight whole etches of Si and SiO₂, and missed our mark. Three of those, all by halogens or their atoms, had a stage for which no path to a stable product was found, and the other five were off by 0.8 eV on average (about 80%). These checks, and any counts of repeated searches, are from calculations in our DFT code, another code. The quickest 26 of 28 steps that were searched afresh in both codes had the same sort of outcome, though in one a search found only a part of the path. Their r²SCAN+rVV10 barriers and other energies differed by a mean 0.018 eV (under 2%), and by at most 0.05 eV but for two reaction energies (0.13 and 0.28 eV), whose searches probably found different products. The other 2 weren't compared. RPBE has no dispersion term, so can put a state that dispersion binds, as it does a large adsorbed molecule, far too high. The methods' agreement is therefore also counted without it. A value “on a cluster” is a hybrid's on the slab, corrected to the named method on a cluster that is cut from it, and so isn't independent of that hybrid's. A relay comes back unchanged, so it can't change this energy. Any differences here only show which forms of the surface and the product each case's search found."], "members": [{"member": "H₂O", "r²SCAN+rVV10": 0.06, "CCSD(T) on a cluster": 0.18, "HSE06-D3(BJ)": 0.27, "rev-vdW-DF2": 0.13, "RPBE": -0.11, "ωB97M-V on a cluster": 0.18}, {"member": "none", "note": "Its own record lists a doubt.", "r²SCAN+rVV10": 0.06, "CCSD(T) on a cluster": 0.18, "HSE06-D3(BJ)": 0.27, "rev-vdW-DF2": 0.13, "RPBE": -0.11, "ωB97M-V on a cluster": 0.18}], "agreement": {"margin": 0.03, "all methods but CCSD(T) on a cluster and RPBE and ωB97M-V on a cluster": {"on_each_member's_sign": {"agree": 2, "disagree": 0}, "on_each_pair's_order": {"agree": 0, "disagree": 0, "too_close_to_tell": 1}}, "all methods": {"on_each_member's_sign": {"agree": 0, "disagree": 2}, "on_each_pair's_order": {"agree": 0, "disagree": 0, "too_close_to_tell": 1}}, "HSE06-D3(BJ) against r²SCAN+rVV10": {"on_each_member's_sign": {"agree": 2, "disagree": 0}, "on_each_pair's_order": {"agree": 0, "disagree": 0, "too_close_to_tell": 1}, "mean_difference": 0.21, "mean_absolute_difference_as_percent_of_the_mean_size": 350.0, "mean_absolute_difference_in_changes_between_members_as_percent_of_their_mean_size": null}, "rev-vdW-DF2 against r²SCAN+rVV10": {"on_each_member's_sign": {"agree": 2, "disagree": 0}, "on_each_pair's_order": {"agree": 0, "disagree": 0, "too_close_to_tell": 1}, "mean_difference": 0.07, "mean_absolute_difference_as_percent_of_the_mean_size": 116.7, "mean_absolute_difference_in_changes_between_members_as_percent_of_their_mean_size": null}, "CCSD(T) on a cluster against r²SCAN+rVV10": {"on_each_member's_sign": {"agree": 2, "disagree": 0}, "on_each_pair's_order": {"agree": 0, "disagree": 0, "too_close_to_tell": 1}, "mean_difference": 0.12, "mean_absolute_difference_as_percent_of_the_mean_size": 200.0, "mean_absolute_difference_in_changes_between_members_as_percent_of_their_mean_size": null}, "RPBE against r²SCAN+rVV10": {"on_each_member's_sign": {"agree": 0, "disagree": 2}, "on_each_pair's_order": {"agree": 0, "disagree": 0, "too_close_to_tell": 1}, "mean_difference": -0.17, "mean_absolute_difference_as_percent_of_the_mean_size": 283.3, "mean_absolute_difference_in_changes_between_members_as_percent_of_their_mean_size": null}, "ωB97M-V on a cluster against r²SCAN+rVV10": {"on_each_member's_sign": {"agree": 2, "disagree": 0}, "on_each_pair's_order": {"agree": 0, "disagree": 0, "too_close_to_tell": 1}, "mean_difference": 0.12, "mean_absolute_difference_as_percent_of_the_mean_size": 200.0, "mean_absolute_difference_in_changes_between_members_as_percent_of_their_mean_size": null}}}]}